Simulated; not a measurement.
{"formula": "Ca2Ni4GaGe3", "space_group": "P-4m2", "property": "Bader charges", "method": {"name": "r²SCAN, with Bader's analysis of the density", "program": "our DFT code", "known_error": "In our tests on over 100 crystals, our DFT code's and VASP's mean charges of an element differed by 0.01 e in the median, and by about 0.3 e at most, in perchlorates, where our DFT code's match a calculation with all the electrons."}, "notes": ["Sites are numbered by element in the order of the structure's list, and are given only where an element's atoms differ by 0.05 e or more.", "A Bader charge is not an oxidation state: in a salt it's usually smaller, and in an alloy it also counts how the atoms share the space.", "Our own script averages the atoms' charges, and gives any maximum of the density on a bond between two like atoms of a non-metal or metalloid to those atoms.", "Electrons between the atoms, as in an electride, count as an atom's unless the density has a maximum there."], "structure": {"cell": {"a": 4.074, "c": 9.716}, "sites": [["Ca", "2g", 0, 0.5, 0.2477], ["Ni", "1a", 0, 0, 0], ["Ni", "1b", 0.5, 0.5, 0], ["Ni", "2g", 0, 0.5, 0.6313], ["Ga", "1c", 0.5, 0.5, 0.5], ["Ge", "1d", 0, 0, 0.5], ["Ge", "2g", 0, 0.5, 0.8751]], "relaxed_in": "r²SCAN", "starting_structure": "a calculated one from the Alexandria database"}, "values": {"mean_charges_e": {"Ca": 1.4, "Ni": -0.45, "Ga": 0.09, "Ge": -0.36}, "charges_of_unlike_sites_e": {"Ni1": -0.3, "Ni2": -0.3, "Ni3": -0.6, "Ge1": -0.3, "Ge2": -0.39}, "mean_basin_volumes_Å3": {"Ca": 13.0, "Ni": 15.5, "Ga": 16.1, "Ge": 19.1}}, "ground_state": {"method": "r²SCAN", "program": "our DFT code", "energy_above_hull_meV_per_atom": 12, "magnetic_order": "none"}, "run_times": {"this_property": ["Our DFT code, r²SCAN single point with Bader charges (10 atoms, 576 k-points): 51 s on 4 vCPUs (AMD EPYC)."]}}